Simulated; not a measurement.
{"formula": "Zn2SnO4", "space_group": "Cmmm", "property": "band gap under pressure", "method": {"name": "r²SCAN, from cells of slightly less and more volume with the shape and atoms relaxed, at 0 K", "program": "dft", "known_error": "In our tests of r²SCAN on nine mostly stiff crystals without moments, the gap's dE/d ln V was on average 1.0 eV from the measured one and its dE/dP 7 meV per GPa, though a soft crystal's error per GPa can be many times that."}, "notes": ["The slopes leave out spin–orbit coupling, which can change them.", "The remaining notes are on the crystal's structure and ground state.", "The gap of an oxide of Zn, Cd, In or tetravalent Sn in r²SCAN is often half the real one."], "caution": "The crystal's structure or ground state is in some doubt; see the notes after the results.", "structure": {"cell": {"a": 5.701, "b": 8.912, "c": 3.222}, "sites": [["Zn", "4i", 0, 0.163, 0], ["Sn", "2c", 0.5, 0, 0.5], ["O", "4g", 0.2533, 0, 0], ["O", "4j", 0, 0.2759, 0.5]], "relaxed_in": "r²SCAN", "starting_structure": "a guess, made by putting other elements into another crystal's structure, and relaxing or resizing it with learned potentials"}, "values": {"gap_slope_with_pressure_meV_per_GPa": 29.0, "gap_slope_with_log_volume_eV": -4.76, "least_direct_gap_slope_with_log_volume_eV": -4.75, "hydrostatic_bulk_modulus_GPa": 164}, "measured": ["Measured on Zn2SnO4 (inverse cubic spinel, Fd-3m): bulk modulus 150 GPa (300 K, high-pressure synchrotron powder XRD)."], "ground_state": {"method": "r²SCAN", "program": "dft", "energy_above_hull_meV_per_atom": 51, "band_gap_eV": 1.33, "band_gap_with_spin_orbit_eV": 1.33, "magnetic_order": "none"}, "notes_on_the_results": {"notes": ["With 2% less and more volume (steps of 0.02 in ln V), and the shape and atoms relaxed, the pressure changes by +3.42 and −3.13 GPa, which is a bulk modulus of 164 GPa. Each 1% of volume changes a by 0.53%, b by 0.18% and c by 0.28%.", "The r²SCAN gap changes by +96 meV when squeezed and by −94 meV when stretched, so dE/d ln V is −4.76 eV and dE/dP is 29.0 meV per GPa.", "The least direct gap changes by +96 meV when squeezed and by −94 meV when stretched, so its dE/d ln V is −4.75 eV and its dE/dP is 29.0 meV per GPa.", "The remaining notes are on the crystal's structure and ground state.", "Another structure of this formula, one from the Materials Project in space group Imma, lies 32 meV per atom below the crystal."]}, "run_times": {"this_property": ["r²SCAN relaxation in a fixed cell, 5 runs (7 atoms, 480 k-points): from 5 s (1 step) to 7 s (5 steps) on 16 vCPUs (AMD EPYC), summing to 30 s.", "r²SCAN relaxation in a fixed cell (7 atoms, 480 k-points, 3 steps): 11 s on 4 vCPUs (AMD EPYC).", "r²SCAN single point with band energies, 3 runs (7 atoms, 120 k-points, bands at 63 k-points): 6 s each on 4 vCPUs (AMD EPYC), summing to 18 s.", "Together these used 9.9 vCPU-minutes."]}}